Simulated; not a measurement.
{"formula": "Sr3VBr8", "space_group": "C222", "property": "Bader charges", "method": {"name": "r²SCAN+U+rVV10 (U = 1 eV on V), with Bader's analysis of the density", "program": "our DFT code", "known_error": "In our tests on over 100 crystals, our DFT code's and VASP's mean charges of an element differed by 0.01 e in the median, and by about 0.3 e at most, in perchlorates, where our DFT code's match a calculation with all the electrons."}, "notes": ["A Bader charge is not an oxidation state: in a salt it's usually smaller, and in an alloy it also counts how the atoms share the space.", "Our own script averages the atoms' charges, and gives any maximum of the density on a bond between two like atoms of a non-metal or metalloid to those atoms.", "The remaining notes are on the crystal's structure and ground state.", "In our tests on five chlorides and bromides, the gap in r²SCAN with a U was up to 1.5 eV too narrow.", "r²SCAN+U+rVV10 can choose the wrong magnetic order, or give one to a crystal that really has none."], "caution": "The crystal's structure or ground state is in some doubt; see the notes after the results.", "structure": {"cell": {"a": 8.471, "b": 12.27, "c": 8.454}, "sites": [["Sr", "2a", 0, 0, 0], ["Sr", "4k", 0.25, 0.25, 0.7429], ["V", "2d", 0, 0, 0.5], ["Br", "4g", 0, 0.2469, 0], ["Br", "4h", 0, 0.2172, 0.5], ["Br", "8l", 0.2288, 0.0024, 0.7229]], "relaxed_in": "r²SCAN+U+rVV10 (U = 1 eV on V)", "starting_structure": "a calculated one from the Alexandria database"}, "values": {"mean_charges_e": {"Sr": 1.59, "V": 1.36, "Br": -0.76}, "mean_basin_volumes_Å3": {"Sr": 19.4, "V": 12.7, "Br": 43.0}}, "ground_state": {"method": "r²SCAN+U+rVV10", "program": "our DFT code", "energy_above_hull_meV_per_atom": 90, "magnetic_order": "ferromagnetic", "kind_of_order_is_decided_in_this_method": false}, "notes_on_the_results": {"notes": ["The basins leave out 6% of the cell, where the density is under 0.001 electrons per bohr³.", "The remaining notes are on the crystal's structure and ground state.", "The magnetic order is undecided, since the lowest states are too close to rank with confidence. The spins lie 7.5 Å or more apart and hardly couple, so they would be paramagnetic at all but the lowest temperatures.", "The gap depends on the order: in r²SCAN+U+rVV10 and on the same k-points, another state, with opposed spins and no net moment, has a gap that is 0.15 eV wider."]}, "run_times": {"this_property": ["Our DFT code, r²SCAN+U+rVV10 single point with Bader charges (12 atoms, 128 k-points, spin-polarised): 22 s on 16 vCPUs (AMD EPYC)."]}}